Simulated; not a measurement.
{"material": "amorphous In₅₇Zn₄₃ oxide", "family": "amorphous oxide semiconductors", "design": {"base": "Zn", "second": "In", "second_percent": 57, "third": null, "third_percent": 0, "fourth": null, "fourth_percent": 0}, "nominal_atomic_percent": {"In": 24.95, "O": 56.24, "Zn": 18.82}, "method": "One cell of this glass, which learned potentials quenched from the melt and DFT then relaxed. One cell's values scatter about the glass's. Springs kept the hot anions from pairing. So fast a quench leaves more disorder than a real glass has, and the composition may really crystallise or unmix. VASP then calculated the cells in r²SCAN+rVV10 at one k-point, without spin. A cell counts as relaxed if no force is over 0.15 eV/Å. A learned potential proposes how the ions follow a strain or a field, and directions in which it slides are pinned. That can leave one cell's modulus a fifth too high. The moduli are Voigt's averages, an upper bound. Neighbours are counted within 1.32 times the cation's usual distance to its three nearest anions, and their means are over the cations. The mean bond length averages each kind of bond's median. The formation energy is from the elements' crystals and molecules, whose runs had their own cutoff and k-meshes, with no correction. The electrons' responses are plain r²SCAN's. ε∞ is from our DFT code, by perturbation theory on a 3×3×3 mesh, with the cells as VASP had relaxed them. The ions' part of κ is VASP's, with Born charges from a finite field at one k-point. The spectrum is VASP's, of independent electrons on a 3×3×3 mesh, with the empty bands raised by HSE06's shift. Tauc's line is fitted where α is 30,000 to 200,000 per cm, and no gap is given where it ends well below the cells' lowest transitions. The index is at 633 nm, from our DFT code's ε∞, with that spectrum's dispersion.", "check_against_measurements": {"summary": "Against measurements on dense films and bulk glasses of oxides and oxynitrides, this method's mean error, and its root-mean-square error in a change, were: density 1% low and 5% (45 cases); Young's modulus 18% low and 21% (29 cases); index 1% high and 3% (34 cases); dielectric constant κ 3% low and 37% (76 cases); Tauc gap 13% low and 23% (31 cases, and 1 with no value). Over amorphous materials of all sorts, they were 1% high and 2% for 50 bond lengths, and 1% high and 13% for 53 coordination numbers. No formation energy or thermal conductivity was compared. Those cases had ε∞ from VASP's finite field at one k-point, so the index and κ with our DFT code's ε∞ haven't been compared with measurements.", "properties": {"density": {"bar": "met", "least_change_taken_as_resolved": "12%"}, "Young's modulus": {"bar": "missed, with an error in a change of 21% (23% among films), against a bar of 11% and 64% for predicting no change", "least_change_taken_as_resolved": "26%"}, "refractive index": {"bar": "missed, with an error in a change of 4.1% among films, against a bar of 3.5% and 19% for predicting no change", "least_change_taken_as_resolved": "7%"}, "dielectric constant κ": {"bar": "missed, with an error in a change of 37% (45% among films), against a bar of 15% and 90% for predicting no change", "least_change_taken_as_resolved": "57%"}, "mean bond length": {"bar": "missed, with an error in a change of 2.7% among films, against a bar of 2% and 22% for predicting no change", "least_change_taken_as_resolved": "4%"}, "mean coordination number": {"bar": "missed, with an error in a change of 13% (15% among films), against a bar of 10% and 69% for predicting no change", "least_change_taken_as_resolved": "17%"}}}, "atoms_in_the_cell": {"In": 24, "O": 54, "Zn": 18}, "density_g_per_cm3": 6.347, "youngs_modulus_gpa": 85.712, "mean_coordination": 5.024, "mean_bond_length_angstrom": 2.102, "formation_energy_ev_per_atom": -1.672, "static_dielectric_constant": 16.33, "refractive_index": 2.204, "bulk_modulus_gpa": 100.869, "shear_modulus_gpa": 31.549, "electronic_dielectric_constant": 4.487, "hse06_gap_between_levels_at_gamma_ev": 2.071, "failures": [], "structure_from_the_learned_potential": {"cubic_cell_side_angstrom": 10.811, "positions_angstrom": {"In": [[7.075, 7.972, 5.147], [9.09, 4.685, 1.791], [2.876, 10.574, 8.333], [4.719, 2.862, 5.898], [8.267, 1.166, 7.246], [6.167, 3.621, 10.53], [1.576, 6.748, 2.316], [1.228, 7.039, 7.944], [0.001, 10.029, 6.968], [8.778, 9.975, 10.051], [1.313, 9.754, 3.556], [1.832, 4.957, 5.425], [3.53, 7.445, 10.757], [4.557, 5.99, 7.693], [5.821, 8.865, 8.326], [9.004, 2.836, 4.564], [9.226, 8.53, 2.12], [3.732, 1.55, 3.234], [6.994, 4.109, 7.59], [8.363, 6.942, 7.95], [6.188, 4.909, 3.914], [6.601, 6.74, 0.138], [5.552, 10.407, 0.621], [9.071, 1.281, 1.623]], "O": [[9.248, 10.442, 8.171], [1.238, 9.042, 8.539], [0.177, 5.415, 0.959], [8.472, 6.686, 1.199], [6.512, 10.7, 7.472], [5.588, 9.378, 4.683], [1.881, 4.965, 3.414], [4.131, 1.493, 7.629], [5.263, 8.236, 1.109], [5.025, 1.799, 10.741], [1.932, 3.143, 9.728], [10.148, 2.901, 2.592], [7.319, 5.254, 9.484], [10.758, 7.633, 3.288], [8.138, 3.166, 0.669], [9.784, 0.738, 5.692], [2.973, 5.742, 1.069], [0.313, 6.033, 6.325], [7.564, 8.275, 9.509], [8.457, 5.246, 6.75], [2.964, 6.529, 6.453], [9.947, 2.803, 8.211], [7.632, 10.516, 0.881], [5.04, 1.181, 4.845], [2.871, 8.258, 3.624], [6.309, 7.283, 7.036], [9.884, 1.054, 10.517], [7.18, 2.345, 8.873], [5.963, 6.89, 3.762], [7.968, 1.254, 3.435], [3.901, 9.272, 7.032], [7.451, 2.625, 6.044], [5.757, 4.99, 1.251], [10.207, 6.493, 8.849], [10.344, 10.415, 2.631], [10.143, 8.737, 0.222], [2.016, 8.4, 0.962], [4.678, 10.11, 9.586], [2.76, 2.731, 1.781], [8.183, 4.564, 3.656], [5.553, 4.739, 6.063], [5.038, 7.15, 9.401], [8.011, 9.158, 3.627], [1.951, 0.893, 4.14], [4.608, 3.57, 3.666], [2.51, 6.154, 9.256], [8.933, 8.163, 6.221], [4.793, 10.769, 2.448], [1.278, 0.858, 7.422], [0.067, 3.417, 5.409], [2.702, 3.342, 6.337], [4.902, 4.107, 8.624], [1.009, 8.934, 5.544], [1.96, 0.418, 10.154]], "Zn": [[5.583, 1.142, 8.857], [0.568, 1.699, 9.168], [1.138, 3.346, 2.623], [5.04, 10.584, 6.129], [10.387, 7.442, 5.182], [1.714, 4.879, 10.54], [3.944, 4.444, 2.043], [10.03, 6.776, 10.675], [9.128, 10.581, 4.24], [8.96, 2.764, 9.806], [3.03, 8.296, 5.587], [6.406, 0.081, 3.672], [3.035, 1.87, 0.061], [1.052, 9.574, 10.589], [3.177, 3.143, 8.288], [4.809, 8.38, 3.072], [1.203, 1.854, 5.753], [10.124, 4.36, 7.049]]}}, "structure_relaxed_by_dft": {"cubic_cell_side_angstrom": 10.786, "positions_angstrom": {"In": [[7.066, 7.951, 5.149], [9.086, 4.681, 1.798], [2.86, 10.547, 8.313], [4.733, 2.858, 5.874], [8.246, 1.184, 7.238], [6.156, 3.612, 10.52], [1.575, 6.723, 2.315], [1.226, 7.03, 7.913], [10.767, 9.99, 6.935], [8.757, 9.957, 10.022], [1.317, 9.723, 3.515], [1.835, 4.942, 5.409], [3.513, 7.445, 10.724], [4.544, 5.974, 7.672], [5.809, 8.841, 8.31], [8.979, 2.827, 4.559], [9.188, 8.517, 2.102], [3.721, 1.534, 3.223], [6.981, 4.114, 7.569], [8.348, 6.92, 7.941], [6.174, 4.902, 3.869], [6.58, 6.726, 0.146], [5.538, 10.379, 0.624], [9.051, 1.278, 1.622]], "O": [[9.242, 10.447, 8.159], [1.224, 9.021, 8.521], [0.18, 5.406, 0.965], [8.449, 6.671, 1.194], [6.508, 10.672, 7.457], [5.573, 9.345, 4.689], [1.91, 4.941, 3.399], [4.121, 1.479, 7.613], [5.257, 8.218, 1.1], [5.024, 1.79, 10.735], [1.915, 3.128, 9.697], [10.116, 2.885, 2.593], [7.314, 5.252, 9.462], [10.72, 7.608, 3.263], [8.121, 3.165, 0.681], [9.754, 0.765, 5.679], [2.975, 5.744, 1.055], [0.314, 6.026, 6.296], [7.551, 8.259, 9.493], [8.433, 5.247, 6.702], [2.955, 6.508, 6.437], [9.904, 2.808, 8.17], [7.62, 10.474, 0.891], [5.019, 1.167, 4.83], [2.861, 8.222, 3.61], [6.309, 7.26, 7.024], [9.864, 1.059, 10.492], [7.168, 2.345, 8.86], [5.963, 6.882, 3.743], [7.94, 1.25, 3.428], [3.889, 9.233, 7.033], [7.391, 2.621, 6.021], [5.751, 4.979, 1.27], [10.191, 6.45, 8.819], [10.315, 10.395, 2.614], [10.116, 8.715, 0.212], [2.015, 8.401, 0.986], [4.661, 10.084, 9.568], [2.748, 2.713, 1.779], [8.173, 4.558, 3.656], [5.532, 4.749, 6.048], [5.026, 7.128, 9.378], [8.008, 9.123, 3.644], [1.932, 0.887, 4.114], [4.609, 3.545, 3.653], [2.496, 6.145, 9.234], [8.939, 8.179, 6.24], [4.771, 10.721, 2.447], [1.265, 0.844, 7.404], [0.079, 3.418, 5.37], [2.71, 3.329, 6.317], [4.894, 4.096, 8.624], [1.009, 8.924, 5.51], [1.962, 0.411, 10.138]], "Zn": [[5.574, 1.14, 8.842], [0.55, 1.683, 9.147], [1.136, 3.301, 2.663], [5.015, 10.56, 6.123], [10.35, 7.427, 5.154], [1.701, 4.86, 10.513], [3.908, 4.436, 2.051], [10.004, 6.755, 10.643], [9.115, 10.558, 4.236], [8.944, 2.781, 9.788], [3.032, 8.276, 5.569], [6.39, 0.077, 3.677], [3.029, 1.867, 0.058], [1.042, 9.559, 10.577], [3.171, 3.14, 8.264], [4.797, 8.368, 3.061], [1.196, 1.845, 5.741], [10.107, 4.372, 7.021]]}}, "run_times": ["melt and quench on the learned potential PET-MAD-S 1.6, 2 runs (98 atoms): 2,849 to 3,871 s each on 16 vCPUs (AMD EPYC).", "r²SCAN response to a field in our DFT code, 4 runs (96 to 103 atoms): 30 to 36 s each on one H100."]}